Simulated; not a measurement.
{"formula": "K3V2MoO8", "space_group": "P-3m1", "property": "band gap", "method": {"name": "HSE06, without phonons or spin–orbit coupling", "program": "dft", "known_error": "In our one test on a magnet of a 4d or 5d metal HSE06's gap was about 2 eV wider than the measured one, and in 44 magnetic insulators of 3d metals it missed by 0.7 eV on average."}, "notes": ["Whether the gap is direct is judged in the zone of the magnetic cell, which is twice as large as the crystal's primitive cell and folds its bands.", "An atomic sphere holds only a third to three quarters of a 4d or 5d ion's spin.", "The remaining notes are on the crystal's structure and ground state.", "The gap in r²SCAN+U may be too narrow, but a U on Mo or W can also open a gap in a crystal that is really a metal.", "r²SCAN+U can choose the wrong magnetic order, or give one to a crystal that really has none."], "caution": "Some of these results are doubtful; see the notes after them.", "values": {"band_gap_eV": 2.11, "gap_type": "indirect", "least_direct_gap_eV": 2.36, "sizes_of_the_largest_moments_within_atomic_spheres_μB": {"Mo": 1.61}}, "structure": {"cell": {"a": 5.742, "c": 7.408}, "sites": [["K", "1a", 0, 0, 0], ["K", "2d", "1/3", "2/3", 0.3198], ["V", "2d", "1/3", "2/3", 0.752], ["Mo", "1b", 0, 0, 0.5], ["O", "2d", "1/3", "2/3", 0.9744], ["O", "6i", 0.1701, 0.8299, 0.669]], "relaxed_in": "r²SCAN+U (U = 1 eV on V and 2.7 eV on Mo)", "starting_structure": "a calculated one from the Alexandria database"}, "ground_state": {"method": "r²SCAN+U", "program": "dft", "energy_above_hull_meV_per_atom": 0, "band_gap_eV": 2.15, "magnetic_order": "antiferromagnetic"}, "notes_on_the_results": {"notes": ["HSE06 can hold up moments and open a false gap in a compound of a 4d or 5d metal that is really a metal, as many ruthenates and molybdates are.", "The remaining notes are on the crystal's structure and ground state.", "A non-collinear magnetic order, of which none was calculated, is likely to be lower."]}, "run_times": {"this_property": ["HSE06 single point with band energies (28 atoms, 30 k-points, bands at 6 k-points, spin-polarised): 88 s on 16 vCPUs (AMD EPYC).", "PBEsol+U single point (28 atoms, 9 k-points, spin-polarised): 16 s on 4 vCPUs (Intel Xeon).", "HSE06 single point (28 atoms, 30 k-points, spin-polarised): 91 s on 16 vCPUs (Intel Xeon).", "Together these used 49 vCPU-minutes."]}}